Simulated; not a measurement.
{"formula": "Hf4GeC2As", "space_group": "P-6m2", "property": "orbital make-up of the electronic states", "method": {"name": "r²SCAN, with Löwdin's projections of the states", "program": "our DFT code", "known_error": "In our tests on 61 crystals, our DFT code and VASP agreed within 0.05 eV on a centre and 1 point on a share nine times in ten, but another choice of orbitals often changes a share by 10 to 60% of itself, and typically moves a centre by 0.1 eV, or by 0.3 for an early metal's d and 0.7 for a metal's p."}, "notes": ["Our DFT code projects the states on free atoms' orbitals, made orthogonal by Löwdin's method, and our own script averages over energy, so counts and shares are approximate.", "A shell's centre is the mean energy of the middle 80% of its filled states, over all its element's atoms, and its marks are the means around their 10% and 90% points. Its count includes its share of the bonds, so a formally empty shell has one too.", "Energies are from the Fermi level, and states are counted down to −17 eV. A shell may have gaps between its marks, so its centre is a mean and needn't be a level. Weight in a distant band can pull a mark far out, and the centre too.", "Densities of states are of both spins, and are converged to about 5%, except beside narrow peaks and in dips. Those at the Fermi level are averaged over about 0.1 eV, so beside a steep edge they take in its tail.", "The rest of the states lies in shells that aren't named, such as most elements' outer s, or in no orbital, as between the atoms. Most metals' empty p shells aren't projected on, so their neighbours' counts and shares take in part of that weight.", "These states are calculated without spin–orbit coupling, which would split Hf 5d."], "values": {"filled_shells": {"Hf 5d": {"electrons_per_atom": 2.9, "centre_eV": null, "lower_mark_eV": null, "upper_mark_eV": -0.6}, "Ge 4s": {"electrons_per_atom": 1.4, "centre_eV": -8.79, "lower_mark_eV": -10.3, "upper_mark_eV": -5.4}, "Ge 4p": {"electrons_per_atom": 2.8, "centre_eV": -2.88, "lower_mark_eV": -6.0, "upper_mark_eV": -1.3}, "C 2p": {"electrons_per_atom": 3.3, "centre_eV": -3.61, "lower_mark_eV": -5.4, "upper_mark_eV": -2.5}, "As 4s": {"electrons_per_atom": 1.5, "centre_eV": -11.33, "lower_mark_eV": -12.6, "upper_mark_eV": -8.3}, "As 4p": {"electrons_per_atom": 3.7, "centre_eV": -3.28, "lower_mark_eV": -5.7, "upper_mark_eV": -0.8}}, "states_at_the_fermi_level_per_eV_per_atom": 0.3, "mean_states_per_eV_per_atom_in_ranges_from_the_fermi_level": {"−1.5 to 0 eV": 0.33, "−0.3 to 0 eV": 0.36, "0 to 0.3 eV": 0.31, "0 to 1.5 eV": 0.32}, "shares_at_the_fermi_level_percent": {"Hf 5d": 79, "As 4p": 9, "Ge 4p": 5, "C 2p": 3, "the rest": 4}, "states_at_the_fermi_level_per_eV_per_atom_of_its_element": {"Hf 5d": 0.47, "Ge 4s": 0.006, "Ge 4p": 0.12, "C 2p": 0.04, "As 4s": 0.005, "As 4p": 0.22}}, "structure": {"cell": {"a": 3.37, "c": 12.878}, "sites": [["Hf", "2g", 0, 0, 0.3538], ["Hf", "2h", "1/3", "2/3", 0.1618], ["Ge", "1a", 0, 0, 0], ["C", "2i", "2/3", "1/3", 0.2572], ["As", "1d", "1/3", "2/3", 0.5]], "relaxed_in": "r²SCAN", "starting_structure": "a calculated one from the Open Quantum Materials Database"}, "ground_state": {"method": "r²SCAN", "program": "our DFT code", "energy_above_hull_meV_per_atom": 38, "magnetic_order": "none"}, "notes_on_the_results": {"notes": ["Part of Hf 5d lies far down, among the s bands, which pull its lower mark down to −9.3 eV, and can pull its centre too, which comes out at −3.39 eV, so neither is given as a value.", "Within 1.5 eV of the Fermi level the density of states, per eV and atom and averaged over about 0.1 eV, is highest (0.45) at +0.30 eV. Within 1.5 eV of the Fermi level it is lowest (0.23) at −1.00 eV."]}, "run_times": {"this_property": ["Our DFT code, r²SCAN single point with density of states (8 atoms, 432 k-points, 2,420-point k-mesh for the density of states): 67 s on 4 vCPUs (AMD EPYC)."]}}